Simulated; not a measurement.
{"step": "MoO2Cl2* + Si* → MoO2Cl* + SiCl*", "covered_by": "Si*, 12 in the cell, or 8.9 a nm²", "face": "Mo₃Si(110)", "about": "Part of a network of reactions for the thermal atomic layer deposition of Mo3Si on itself. The slab was cut from the crystal at rev-vdW-DF2's lattice (a = 4.891 Å), and is 6.7 Å thick, with its lowest 44% of atoms held and Si outermost. In rev-vdW-DF2 it had the lowest surface energy of 15 endings of 5 low-index faces that aren't polar, each in its smallest cell, at chemical potentials midway between those of the film's equilibria with its two neighbouring solids. In rev-vdW-DF2's tests of this slab with Cl, CO and an adatom, a finer k-mesh than the energies' moved an energy of adsorption by up to 0.008 eV (0.5%), a wider cell (where the site was the same) by 0.005 eV (0.3%), and more held layers by 0.05 eV (3.1%), where the percentages are of those energies' mean size.", "method": "Plane-wave PAW DFT in our DFT code. rev-vdW-DF2 made the structures and vibrations, from starts that learned potentials proposed, and r²SCAN+rVV10, optB88-vdW and RPBE are single points on those structures. optB88-vdW is close kin to rev-vdW-DF2, so their agreement shows little. RPBE has no dispersion, so it binds large fragments too weakly, to the slab and to each other. A star marks what is adsorbed. Energies are electronic, with no zero-point energy unless they say so. PET-MAD ran with D3 dispersion. The slab is Mo48Si24, with its lowest 32 atoms held, in a cell of 1.35 nm² by 25 Å, with a dipole correction. Its k-mesh is 2×2 shifted for structures and 3×3 shifted for energies, which are extrapolated from a Gaussian smearing of 0.2 eV. Each energy had a search for lower electronic states. rev-vdW-DF2's also tested for a magnet, and the other methods have spin only where it found one. In a bond or a structure the slab's atoms are marked (s) and the layer's (l), and z is from the slab's highest atom under the layer alone. Atoms count as bonded within 1.22 times the sum of their covalent radii plus 0.1 Å, and hollows of different stacking aren't told apart. Wavenumbers are with the slab held still, so by the reduced mass the stretch of a bond to one of its atoms is too low, by up to about half where that atom is much the lighter. The layer is held still too, so the stretch of a heavy atom's bond to one of its light atoms can be several times too low. The layer serves as the surface. Its atoms stay near their places in the lowest arrangement found in which all touch the slab, and none of the slab's moves by over about 1.8 Å. Each energy is taken against that layer alone. Whatever the equation names is added to the whole layer. Whether such a layer would form, or last at a process's temperature, isn't tested here. Each reactant and product is at its lowest found, in a cell of its own with the whole layer.", "the_layer_alone_in_rev-vdW-DF2": {"copies_by_their_bonds": {"Si to 3 Mo and 2 Si": 6, "Si to 2 Mo and 2 Si": 4, "Si to 3 Mo and 1 Si": 2}, "contacts_of_bonding_length_between_copies": {"Si–Si": 9}}, "search": "The learned potential PET-MAD began 18 scans and 40 guesses with the bonds half made, and refined the lowest. DFT tried 2 of its lowest paths, and a lower one may exist. Moves between sites are taken to be faster than the step.", "known_errors": ["Against 15 barriers of small molecules on Ru, Rh, Ir and NiAl, derived from measurements (three are those of functionals that match molecular beams, one of them RPBE), the mean absolute error was 0.41 eV (46% of the mean size) in rev-vdW-DF2, 0.50 (55%) in r²SCAN+rVV10, 0.35 (39%) in optB88-vdW and 0.16 (18%) in RPBE. On average rev-vdW-DF2 put the 7 from the gas 0.56 eV (77%) too low, the 5 splittings on the surface 0.29 eV (31%) too low and the 3 recombinations 0.28 eV (22%) too high. In rev-vdW-DF2, 29 differences between them of over 0.2 eV (0.87 on average) were 58% off, and 86% had the right sign. So rev-vdW-DF2 missed our pass mark (0.2 eV and 25%, with differences under 50% off and 85% right in sign). RPBE met it. Trends between faces are barely tested. No measured case had a halogen, a precursor or a large ligand, or was on Mo or a silicide.", "In all 26 whole reactions that were checked against tabulated enthalpies (of metal halides, carbonyls and RuO₄), all four methods put the way from the gaseous precursor to the film too far uphill, by a mean 1.6 to 1.9 eV a molecule (47% to 57% of the mean size). Their spread doesn't show this error, and how it's shared among the steps is unknown.", "That check is of clean faces. Among spectators only two values were checked, water's binding among O on Ru and CO's barrier to burning among O on Rh (with 0.44 of a layer, against the measured 0.5), and the mean absolute error was 0.18 eV (20% of the mean size) in rev-vdW-DF2, 0.33 (37%) in r²SCAN+rVV10, 0.18 (21%) in optB88-vdW and 0.27 (30%) in RPBE. These are too few for a pass.", "A lower arrangement may exist. A fragment that is no step's reactant has seldom had such a start.", "Of 161 random states and tops on covered faces, a search twice as long from another seed found one lower by over 0.1 eV for 29 (18%), by 1.12 eV at most, and only a higher one for 25. It found one for 1 of the 2 that had none.", "In 14 random cases with no spin in the narrower cells, VASP's r²SCAN+rVV10 gave the saddles' heights over their two ends within 0.008 eV of this program's on average (1.0% of their mean size), and 0.04 eV at worst."], "outcome": "The top is a saddle that was converged on DFT's forces, with a negative curvature along its mode. DFT relaxations from its two sides gave the structures before and after it. Those could stop at 0.05 eV/Å, so either may be a shelf and no true minimum.", "top_above_the_reactants_eV": {"covered": {"rev-vdW-DF2": 0.77, "r²SCAN+rVV10": 0.87, "optB88-vdW": 0.84, "RPBE": 0.85, "range": "0.10 eV, 12% of their mean size (0.10 eV without RPBE)"}, "clean": {"rev-vdW-DF2": 0.83, "r²SCAN+rVV10": 0.79, "optB88-vdW": 0.82, "RPBE": 0.68}}, "rise_of_the_top_from_the_clean_face_eV": {"rev-vdW-DF2": 0.72, "r²SCAN+rVV10": 0.54, "optB88-vdW": 0.63, "RPBE": 0.4, "range": "0.32 eV, 56% of their mean size (0.18 eV without RPBE)", "signs": "agree"}, "rates": {"about": "By transition-state theory, at kT/h over the highest in free energy of the top and the two sides, with no tunnelling, diffusion or count of equivalent paths. Where two fragments meet, a constant is per site, and is to be multiplied by both coverages. The adsorbate's atoms vibrate harmonically on a rigid slab, with imaginary modes and those under 50 cm⁻¹ raised to that, which understates the entropy of what is loosely bound. They leave out the layer's own vibrations and the entropy of its arrangements. The products apart have no energy here, so no rise to them is counted.", "°C": [200, 300, 400], "forward": {"rev-vdW-DF2_zero_point_change_to_the_top_eV": -0.01, "rev-vdW-DF2_prefactor_over_the_top_at_300_°C_per_s": "2.3e+12", "log10_rate_constant_per_s": {"rev-vdW-DF2": [4.2, 5.7, 6.7], "r²SCAN+rVV10": [3.1, 4.8, 5.9], "optB88-vdW": [3.5, 5.1, 6.1], "RPBE": [3.4, 5.0, 6.1], "range": [1.1, 0.9, 0.8], "range_without_RPBE": [1.1, 0.9, 0.8]}}}, "in_rev-vdW-DF2": {"apart": {"MoO2Cl2*": "Mo to 4 Si; O to 2 Si; O to 1 Si", "Si*": "Si to 1 Mo and 3 Si"}, "along_the_path": {"before": {"eV_against_the_top_on_the_structures_mesh": -0.33, "parting_Mo1–Cl2_Å": 2.34, "forming_Cl2–Si6_Å": 3.36, "bonded": "Mo to 4 Si; O to 2 Si; O to 1 Si; Si to 2 Mo and 2 Si"}, "top": {"eV_against_the_top_on_the_structures_mesh": 0.0, "parting_Mo1–Cl2_Å": 2.57, "forming_Cl2–Si6_Å": 2.31, "bonded": "Mo to 4 Si; O to 2 Si; O to 1 Si; Si to 2 Mo and 2 Si"}, "after": {"eV_against_the_top_on_the_structures_mesh": -0.67, "parting_Mo1–Cl2_Å": 3.62, "forming_Cl2–Si6_Å": 2.07, "bonded": "Mo to 1 Mo and 4 Si; O to 2 Si; O to 1 Si; Si to 2 Mo and 2 Si"}}, "at_the_top": {"bonds_to_the_slab_Å": {"Mo1–Si(l)": [2.54, 2.59, 2.7], "Mo1–Si(s)": [2.61], "O4–Si(l)": [1.75, 1.76], "O5–Si(l)": [1.66], "Si6–Si(s)": [2.44, 2.53], "Si6–Mo(s)": [2.47, 2.58]}, "own_bonds_Å": {"Mo1–Cl2": 2.57, "Mo1–Cl3": 2.31, "Mo1–O4": 2.31, "Mo1–O5": 1.99, "Cl2–Si6": 2.31}, "bader_charge_e": -2.38, "bader_charges_e": {"Mo1": 1.27, "Cl2": -0.59, "Cl3": -0.49, "O4": -1.54, "O5": -1.32, "Si6": 0.3}, "work_function_eV": {"the_layer_alone": 4.97, "with_it": 5.18}, "wavenumbers_cm-1": "15i 62 84 100 122 165 176 188 196 235 239 274 348 364 488 510 535 689", "structure_Å": "Mo1 0.00 0.00 2.45; Cl2 -1.00 2.22 3.26; Cl3 -1.05 -1.26 4.07; O4 1.71 -1.54 2.36; O5 1.74 0.95 2.63; Si6 -1.27 3.44 1.32; Si(s) 0.70 0.17 -0.06; Si(l) -2.00 0.48 0.87; Si(l) -0.79 -1.71 0.75; Si(l) 2.61 -0.16 1.77; Si(l) 1.95 -2.51 0.91; Mo(s) -0.91 2.09 -0.72; Mo(s) -1.83 5.11 -0.58; Si(s) -3.35 3.04 -0.08; Si(s) 0.62 4.14 -0.05"}}, "notes": ["The equation's Si* is a further atom on the whole layer, which is often bound more weakly than the layer's own, and its coverage isn't the layer's. Handing the same piece to the layer's own atoms is another step, the plain splitting.", "Past the top further bonds part, to give MoOCl* + SiCl* + O*, so the path doesn't end at the equation's products."], "doubts": ["Some of these results are doubtful; see the notes after them."], "notes_on_the_results": {"doubts": ["In rev-vdW-DF2 1 of 6 starts of MoO2Cl2* didn't stay as they were. The lowest of those became MoO2Cl* + Cl*, 0.16 eV above the given state, which may be short-lived.", "On PET-MAD 12 of 112 starts of MoO2Cl2* on the clean face broke up, so it may split as it lands. Its state is only the lowest that stayed whole.", "The top moves an atom of the slab or the layer by 0.94 Å, so it doesn't simply lie on the face as that was cut."]}, "run_times": ["a search for a fragment's layers with the learned potential PET-MAD (104 atoms): 2,033 s on 16 vCPUs (AMD EPYC).", "anneals by molecular dynamics, and relaxations with a learned potential, and not DFT (84 atoms): 94 s on one shared H100.", "relaxations with a learned potential, and not DFT (84 atoms): 1 s on one shared H100.", "rev-vdW-DF2 relaxation of a slab in our DFT code, 5 runs (84 atoms): 54 to 108 s each on 16 vCPUs (AMD EPYC, Intel Xeon).", "rev-vdW-DF2 single point on a slab in our DFT code, with a search for lower electronic states, 4 runs (84 to 90 atoms): 22 to 727 s each on 16 vCPUs (AMD EPYC, Intel Xeon).", "a search for a fragment's poses with the learned potential PET-MAD (89 atoms): 903 s on 16 vCPUs (AMD EPYC).", "a search for a step's saddles with the learned potential PET-MAD (90 atoms): 2,307 s on 16 vCPUs (Intel Xeon).", "rev-vdW-DF2 search for a saddle and its ends in our DFT code, with the learned potential PET-MAD choosing the steps (90 atoms): 2,678 s on 16 vCPUs (Intel Xeon).", "r²SCAN+rVV10 single point on a slab in our DFT code, with a search for lower electronic states, 2 runs (84 to 90 atoms): 233 to 303 s each on 16 vCPUs (Intel Xeon).", "optB88-vdW single point on a slab in our DFT code, with a search for lower electronic states, 2 runs (84 to 90 atoms): 70 to 84 s each on 16 vCPUs (Intel Xeon).", "RPBE single point on a slab in our DFT code, with a search for lower electronic states, 2 runs (84 to 90 atoms): 61 to 97 s each on 16 vCPUs (Intel Xeon).", "rev-vdW-DF2 force constants of an adsorbate by finite differences in our DFT code (90 atoms): 928 s on 16 vCPUs (AMD EPYC)."]}